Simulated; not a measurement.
{"formula": "Ca2Pt6SiB", "space_group": "R-3m", "property": "relaxed structure and formation energy", "method": {"name": "r²SCAN", "program": "our DFT code", "known_error": "On alloys and other crystals with few anions or none in our tests, it missed measured formation enthalpies by 0.05 eV per atom and volumes by 1.5% on average. Its competing phases and elements may have used any of our builds. Put on one zero, their energies agreed within 0.13 meV per atom in nine of ten, but about one magnetic run in fifty ended in another state."}, "notes": ["A learned potential took the relaxation's first steps, and DFT finished it. No distortion of lower symmetry was looked for, except any that an order of spins or orbitals brings, so the crystal may be unstable against one.", "The values with spin–orbit coupling rest on a further run, with no atom moved. All the others leave it out. In our tests on six compounds, our DFT code and VASP differed by 0.01 eV per atom on average in the coupling's effect on the formation energy.", "The hull is built from a list of measured and predicted phases of these elements, in the same method. Most of those were relaxed by a learned potential and then loosely by DFT, which in a few left the potential's cell as it was.", "In our tests the cohesive energies of 22 transition metals missed by 0.4 eV per atom on average, and a compound carries its elements' errors in proportion.", "The states at the Fermi level are averaged over about 0.1 eV.", "Our list of phases has no other structure of this formula, so none was compared."], "values": {"formation_energy_eV_per_atom": -0.875, "energy_above_hull_meV_per_atom": 45, "cohesive_energy_eV_per_atom": 5.79, "band_gap_eV": 0.0, "states_at_fermi_level_per_eV_per_atom": 0.22, "unenhanced_sommerfeld_coefficient_mJ_per_K2_per_mol_of_atoms": 0.51, "density_g_per_cm3": 12.43, "volume_Å3_per_atom": 17.23, "magnetic_order": "none", "formation_energy_with_spin_orbit_eV_per_atom": -0.835, "band_gap_with_spin_orbit_eV": 0.0, "states_at_fermi_level_with_spin_orbit_per_eV_per_atom": 0.23, "dimensions_of_bonding": 3, "is_polar": false, "nearest_neighbours_Å": {"Pt–B": 2.1, "Pt–Si": 2.45, "Ca–Pt": 3.04}, "neighbours": {"Ca": "12 Pt (6 at 3.04, 3 at 3.23 and 3 at 3.76 Å), 3 Si at 3.39 Å and 3 Ca at 3.68 Å", "Pt": "1 B at 2.10 Å, 1 Si at 2.45 Å, 6 Pt (2 at 2.69, 2 at 2.93 and 2 at 3.00 Å) and 4 Ca (2 at 3.04, 1 at 3.23 and 1 at 3.76 Å)", "Si": "6 Pt at 2.45 Å and 6 Ca at 3.39 Å [distorted icosahedron]", "B": "6 Pt at 2.10 Å [BPt₆ octahedron]"}, "lowest_mixture_of_other_formulas": [{"formula": "Ca3Pt7B2", "space_group": "R-3m", "share_of_atoms": 0.6, "formation_energy_eV_per_atom": -0.917, "structure_is_by_analogy": true}, {"formula": "CaPt3Si", "space_group": "I4mm", "share_of_atoms": 0.25, "formation_energy_eV_per_atom": -1.016, "structure_is_by_analogy": true}, {"formula": "Pt2Si", "space_group": "I4/mmm", "share_of_atoms": 0.15, "formation_energy_eV_per_atom": -0.769, "structure_is_from": "the Materials Project"}], "energy_above_that_mixture_meV_per_atom": 45}, "structure": {"cell": {"a": 5.69, "c": 18.435}, "sites": [["Ca", "6c", 0, 0, 0.2881], ["Pt", "18h", 0.1579, 0.8421, 0.1025], ["Si", "3a", 0, 0, 0], ["B", "3b", 0, 0, 0.5]], "relaxed_in": "r²SCAN", "before_relaxation": {"source": "a calculated one from the Alexandria database", "space_group": "R-3m", "cell": {"a": 5.75, "c": 18.518}, "sites": [["Ca", "6c", 0, 0, 0.2877], ["Pt", "18h", 0.1579, 0.8421, 0.1024], ["Si", "3a", 0, 0, 0], ["B", "3b", 0, 0, 0.5]]}}, "notes_on_the_results": {"notes": ["The formation energy is relative to fcc Ca, fcc Pt, diamond Si and α-rhombohedral B.", "No lower state came from starting with parallel spins."]}, "run_times": {"relaxation_and_ground_state": ["The learned potential PET-MAD, first guess at the structure, which DFT may not use (10 atoms): 11 s on 4 vCPUs (AMD EPYC).", "Our DFT code, r²SCAN single point, 5 runs (10 atoms): from 9 s (200 k-points, light settings) to 19 s (675 k-points) on 4 vCPUs (AMD EPYC), summing to 64 s.", "Our DFT code, r²SCAN relaxation (10 atoms, 245 k-points, 5 steps): 8 s on 16 vCPUs (AMD EPYC).", "Our DFT code, r²SCAN single point with band energies (10 atoms, 245 k-points, bands at 165 k-points): 11 s on 16 vCPUs (AMD EPYC).", "Our DFT code, r²SCAN single point with density of states (10 atoms, 100 k-points, 800-point k-mesh for the density of states): 46 s on 4 vCPUs (Intel Xeon).", "Our DFT code, r²SCAN+SOC single point with density of states (10 atoms, 100 k-points, 800-point k-mesh for the density of states): 23 s on 16 vCPUs (AMD EPYC).", "Together these used 19 vCPU-minutes."]}}